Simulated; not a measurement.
{"formula": "CeWO4Cl", "space_group": "Pc", "property": "magnetic order and moments", "units": {"net spin moment": "μB per formula unit", "spin moment of Ce": "μB"}, "notes": ["An atom's calculated moment is the spin within a sphere whose radius is about 0.4 of its shortest bond. That isn't what is measured: in an ionic crystal it leaves out part of the ion's spin, a tenth in one test. So no difference from a measured moment is worked out.", "A ground state's magnetic order is among collinear orders.", "A ground state's net spin moment is of the spins alone.", "A ground state's spin moment of Ce is of the spin within an atomic sphere.", "A hybrid's magnetic order is among a few collinear orders from r²SCAN's search.", "The starting structure is a measured one from the Crystallography Open Database, with 56 atoms in the primitive cell.", "Each ground state has the lowest of a few collinear magnetic orders, which needn't be the real crystal's.", "A method without structure_from relaxed the crystal itself. Its time sums all of its runs on this crystal, with any search of magnetic orders. A method with structure_from starts from that ground state, whose runs its time leaves out, and so does one with relaxed_again_from, which then relaxes the crystal by its own method. Runs on elements and free atoms, which many crystals share, are mostly left out too. Machines differ, so like runs' times can differ severalfold. K-points are counted before symmetry."], "notes_on_several_methods": [{"methods": ["LDA", "PBEsol", "PBE+D3"], "note": "The ground state's runs didn't search the filling of the open d or f shell, so a state of lower energy, perhaps with a gap, may have been missed."}], "caution": "Some of these results are doubtful; see the notes after them.", "calculated": {"the local density approximation": [{"method": "LDA", "program": "our DFT code", "qualified_as": {"magnetic order": "undecided"}, "values": {"magnetic order": "ferromagnetic", "net spin moment": 0.78, "spin moment of Ce": 0.64}, "vCPU_hours": 1088, "longest_run": "Our DFT code, LDA single point, with its SCF unconverged (112 atoms, 60 k-points, spin-polarised): 9.4 h on 32 vCPUs (Intel Xeon)"}], "GGAs": [{"method": "BLYP", "program": "our DFT code", "qualified_as": {"magnetic order": "undecided"}, "caution": "Some of these results are doubtful; see the notes after them.", "values": {"magnetic order": "ferrimagnetic", "net spin moment": 0.25, "spin moment of Ce": 0.93}, "vCPU_hours": 4328, "longest_run": "Our DFT code, BLYP single point with band energies (112 atoms, 24 k-points, bands at 45 k-points, spin-polarised): 13 h on 32 vCPUs (Intel Xeon)", "notes_on_the_results": {"notes": ["In our runs on such 4f spins, the parallel order and the best opposed one mostly lie within a few meV, so a difference this large probably comes from another filling of the 4f orbitals. It isn't counted as a coupling of the spins, and the order is in doubt."]}}, {"method": "PBE", "program": "our DFT code", "qualified_as": {"magnetic order": "undecided"}, "values": {"magnetic order": "ferromagnetic", "net spin moment": 1.0, "spin moment of Ce": 0.88}, "vCPU_hours": 668, "longest_run": "Our DFT code, PBE relaxation (56 atoms, 50 k-points, spin-polarised, 20 steps): 3.3 h on 32 vCPUs (Intel Xeon)"}, {"method": "PBEsol", "program": "our DFT code", "qualified_as": {"magnetic order": "undecided"}, "values": {"magnetic order": "ferromagnetic", "net spin moment": 0.88, "spin moment of Ce": 0.74}, "vCPU_hours": 1499, "longest_run": "Our DFT code, PBEsol relaxation (112 atoms, 30 k-points, spin-polarised, 15 steps): 10 h on 32 vCPUs (AMD EPYC)"}, {"method": "revPBE", "program": "our DFT code", "qualified_as": {"magnetic order": "undecided"}, "values": {"magnetic order": "ferromagnetic", "net spin moment": 1.0, "spin moment of Ce": 0.92}, "vCPU_hours": 1527, "longest_run": "Our DFT code, revPBE relaxation (112 atoms, 24 k-points, spin-polarised, 5 steps): 6.2 h on 32 vCPUs (AMD EPYC)"}, {"method": "RPBE", "program": "our DFT code", "qualified_as": {"magnetic order": "undecided"}, "caution": "Some of these results are doubtful; see the notes after them.", "values": {"magnetic order": "ferrimagnetic", "net spin moment": 0.75, "spin moment of Ce": 0.93}, "vCPU_hours": 2603, "longest_run": "Our DFT code, RPBE single point (112 atoms, 24 k-points, spin-polarised): 15 h on 32 vCPUs (Intel Xeon)", "notes_on_the_results": {"notes": ["Its relaxed structure has space group P-1.", "In our runs on such 4f spins, the parallel order and the best opposed one mostly lie within a few meV, so a difference this large probably comes from another filling of the 4f orbitals. It isn't counted as a coupling of the spins, and the order is in doubt."]}}], "GGAs with dispersion forces": [{"method": "PBE+D3", "program": "our DFT code", "qualified_as": {"magnetic order": "undecided"}, "values": {"magnetic order": "ferromagnetic", "net spin moment": 0.96, "spin moment of Ce": 0.83}, "vCPU_hours": 1658, "longest_run": "Our DFT code, PBE+D3 relaxation (56 atoms, 100 k-points, spin-polarised, 23 steps): 6.9 h on 32 vCPUs (AMD EPYC)"}, {"method": "revPBE+D3", "program": "our DFT code", "qualified_as": {"magnetic order": "undecided"}, "caution": "Some of these results are doubtful; see the notes after them.", "values": {"magnetic order": "ferromagnetic", "net spin moment": 1.0, "spin moment of Ce": 0.88}, "vCPU_hours": 814, "longest_run": "Our DFT code, revPBE+D3 single point (112 atoms, 16 k-points, spin-polarised, light settings): 2.4 h on 32 vCPUs (AMD EPYC)", "notes_on_the_results": {"notes": ["D3's coefficients change steeply with this crystal's size, which may have given it a false cell, energy, modulus or magnetic order."]}}], "meta-GGAs": [{"method": "MS2", "program": "VASP 6.6.1", "qualified_as": {"magnetic order": "undecided"}, "values": {"magnetic order": "ferromagnetic", "net spin moment": 1.0, "spin moment of Ce": 0.94}}, {"method": "r²SCAN", "program": "our DFT code", "qualified_as": {"magnetic order": "its energy against the other sort of order wasn't established", "net spin moment": "in its own antiferromagnetic order"}, "values": {"magnetic order": "antiferromagnetic", "net spin moment": 0.0, "spin moment of Ce": 0.95}, "vCPU_hours": 3662, "longest_run": "Our DFT code, r²SCAN relaxation (112 atoms, 18 k-points, spin-polarised, 14 steps): 16 h on 32 vCPUs (AMD EPYC)"}, {"method": "r²SCAN", "program": "VASP 6.6.1", "qualified_as": {"magnetic order": "undecided"}, "caution": "Some of these results are doubtful; see the notes after them.", "values": {"magnetic order": "ferromagnetic", "net spin moment": 1.0, "spin moment of Ce": 0.91}, "notes_on_the_results": {"notes": ["An earlier run with moments ended about 22 meV per atom below this state, in a state of the electrons that the final runs didn't find again. So the energy here is probably too high by about that, and the differences between the orders are in doubt and aren't counted as couplings."]}}, {"method": "r²SCAN+D4", "program": "our DFT code", "qualified_as": {"magnetic order": "undecided"}, "caution": "Some of these results are doubtful; see the notes after them.", "values": {"magnetic order": "ferrimagnetic", "net spin moment": 0.5, "spin moment of Ce": 0.94}, "vCPU_hours": 2304, "longest_run": "Our DFT code, r²SCAN+D4 relaxation (56 atoms, 50 k-points, spin-polarised, 20 steps): 5.1 h on 32 vCPUs (Intel Xeon)", "notes_on_the_results": {"notes": ["In our runs on such 4f spins, the parallel order and the best opposed one mostly lie within a few meV, so a difference this large probably comes from another filling of the 4f orbitals. It isn't counted as a coupling of the spins, and the order is in doubt."]}}, {"method": "r²SCAN+rVV10", "program": "our DFT code", "qualified_as": {"net spin moment": "in its own antiferromagnetic order"}, "caution": "Some of these results are doubtful; see the notes after them.", "values": {"magnetic order": "antiferromagnetic", "net spin moment": 0.0, "spin moment of Ce": 0.94}, "vCPU_hours": 6101, "longest_run": "Our DFT code, r²SCAN+rVV10 single point (112 atoms, 36 k-points, spin-polarised): 13 h on 32 vCPUs (Intel Xeon)"}], "functionals with a Hubbard U": [{"method": "r²SCAN+U", "program": "our DFT code", "qualified_as": {"magnetic order": "undecided"}, "values": {"magnetic order": "ferrimagnetic", "net spin moment": 0.5, "spin moment of Ce": 0.95}, "vCPU_hours": 591, "longest_run": "Our DFT code, r²SCAN+U single point (112 atoms, 36 k-points, spin-polarised): 2.0 h on 32 vCPUs (AMD EPYC)"}], "hybrid functionals": [{"method": "B3LYP", "program": "Our DFT code and perhaps", "qualified_as": {"magnetic order": "its energy against the other sort of order wasn't established"}, "values": {"magnetic order": "ferromagnetic", "net spin moment": 1.0, "spin moment of Ce": 0.95}, "vCPU_hours": 3302, "longest_run": "Our DFT code, B3LYP relaxation, unfinished (56 atoms, 4 k-points, spin-polarised): 20 h on 16 vCPUs (Intel Xeon)"}, {"method": "HSE06", "program": "our DFT code", "qualified_as": {"magnetic order": "its energy against the other sort of order wasn't established", "net spin moment": "in its own antiferromagnetic order"}, "values": {"magnetic order": "antiferromagnetic", "net spin moment": 0.0, "spin moment of Ce": 0.95}, "vCPU_hours": 2943, "longest_run": "Our DFT code, HSE06 relaxation (56 atoms, 4 k-points, spin-polarised, 6 steps): 5.1 h on 32 vCPUs (Intel Xeon)"}, {"method": "HSEsol", "program": "Our DFT code and perhaps", "qualified_as": {"magnetic order": "undecided", "net spin moment": "in its own antiferromagnetic order"}, "values": {"magnetic order": "antiferromagnetic", "net spin moment": 0.0, "spin moment of Ce": 0.95}, "vCPU_hours": 3184, "longest_run": "Our DFT code, HSEsol relaxation (56 atoms, 4 k-points, spin-polarised, 8 steps): 7.9 h on 32 vCPUs (AMD EPYC)"}, {"method": "PBE0", "program": "our DFT code", "values": {"magnetic order": "ferromagnetic", "net spin moment": 1.0, "spin moment of Ce": 0.95}, "vCPU_hours": 3726, "longest_run": "Our DFT code, PBE0 relaxation (56 atoms, 4 k-points, spin-polarised, 8 steps): 9.5 h on 32 vCPUs (Intel Xeon)"}]}, "without_a_value": [{"methods": ["HSE06+D3 in our DFT code", "AM05 in VASP", "BEEF-vdW in VASP", "vdW-DF2 in VASP", "rev-vdW-DF2 in VASP", "optB86b-vdW in VASP", "optB88-vdW in VASP", "vdW-DF-cx in VASP", "vdW-DF3-opt2 in VASP", "rVV10 in VASP", "LAK in VASP", "PBEsol in VASP", "PBE in VASP", "revTPSS in VASP", "SCAN in VASP"], "why": "It gave no result. It was stopped before it finished."}, {"methods": ["r²SCANh in our DFT code", "r²SCAN0 in our DFT code"], "why": "It gave no result. The electrons did not reach self-consistency."}, {"methods": ["r²SCAN in ABINIT"], "why": "Our set-up doesn't run it."}, {"methods": ["r²SCAN-L in VASP"], "why": "Our set-up doesn't run it."}, {"methods": ["OFR2 in VASP"], "why": "Our set-up doesn't run it."}, {"methods": ["linear response for U and V"], "why": "It ran, and gave no value of this that we count."}, {"methods": ["linear response for U and V in r²SCAN"], "why": "It gave no result. The linear response did not settle on one U and V."}], "notes_on_the_results": {"notes": ["The ground states with a U are in r²SCAN+U (U = 1 eV on Ce and 3 eV on W)."], "notes_on_several_methods": [{"methods": ["LDA", "BLYP", "PBE", "PBEsol", "revPBE", "PBE+D3", "revPBE+D3", "MS2", "r²SCAN", "r²SCAN+D3", "r²SCAN+D4", "r²SCAN+rVV10", "r²SCAN+U", "B3LYP", "HSE06", "HSEsol", "PBE0"], "note": "Its relaxed structure has space group P2_1/c."}, {"methods": ["r²SCAN in our DFT code", "r²SCAN+D3", "r²SCAN+rVV10"], "note": "The order that is lowest in the list has no final run to set against this one, so the pattern of the opposed spins is in doubt."}]}}